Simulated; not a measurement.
{"formula": "Sb4Te3", "space_group": "R-3m", "property": "orbital make-up of the electronic states", "method": {"name": "r²SCAN+rVV10, with Löwdin's projections of the states", "program": "our DFT code", "known_error": "In our tests on 61 crystals, our DFT code and VASP agreed within 0.05 eV on a centre and 1 point on a share nine times in ten, but another choice of orbitals often changes a share by 10 to 60% of itself, and typically moves a centre by 0.1 eV, or by 0.3 for an early metal's d and 0.7 for a metal's p."}, "notes": ["Our DFT code projects the states on free atoms' orbitals, made orthogonal by Löwdin's method, and our own script averages over energy, so counts and shares are approximate.", "A shell's centre is the mean energy of the middle 80% of its filled states, over all its element's atoms, and its marks are the means around their 10% and 90% points. Its count includes its share of the bonds, so a formally empty shell has one too.", "Energies are from the Fermi level, and states are counted down to −17 eV. A shell may have gaps between its marks, so its centre is a mean and needn't be a level. Weight in a distant band can pull a mark far out, and the centre too.", "Densities of states are of both spins, and are converged to about 5%, except beside narrow peaks and in dips. Those at the Fermi level are averaged over about 0.1 eV, so beside a steep edge they take in its tail.", "The rest of the states lies in shells that aren't named, such as most elements' outer s, or in no orbital, as between the atoms.", "These states are calculated without spin–orbit coupling, which would split Sb 5p and Te 5p."], "caution": "The crystal's structure or ground state is in some doubt; see the notes after the results.", "values": {"filled_shells": {"Sb 5s": {"electrons_per_atom": 1.9, "centre_eV": -9.44, "lower_mark_eV": -12.5, "upper_mark_eV": -3.3}, "Sb 5p": {"electrons_per_atom": 3.0, "centre_eV": -3.83, "lower_mark_eV": null, "upper_mark_eV": -1.5}, "Te 5s": {"electrons_per_atom": 1.9, "centre_eV": -11.74, "lower_mark_eV": -13.2, "upper_mark_eV": -7.4}, "Te 5p": {"electrons_per_atom": 4.2, "centre_eV": -3.27, "lower_mark_eV": -6.6, "upper_mark_eV": -1.3}}, "states_at_the_fermi_level_per_eV_per_atom": 0.04, "mean_states_per_eV_per_atom_in_ranges_from_the_fermi_level": {"−1.5 to 0 eV": 0.35, "−0.3 to 0 eV": 0.047, "0 to 0.3 eV": 0.11, "0 to 1.5 eV": 0.61}, "shares_at_the_fermi_level_percent": {"Sb 5p": 66, "Te 5p": 19, "Sb 5s": 6, "Te 5s": 5, "the rest": 3}, "states_at_the_fermi_level_per_eV_per_atom_of_its_element": {"Sb 5s": 0.004, "Sb 5p": 0.046, "Te 5s": 0.005, "Te 5p": 0.018}}, "structure": {"cell": {"a": 4.302, "c": 84.317}, "sites": [["Sb", "6c", 0, 0, 0.0319], ["Sb", "6c", 0, 0, 0.2507], ["Sb", "6c", 0, 0, 0.3195], ["Sb", "6c", 0, 0, 0.4626], ["Te", "6c", 0, 0, 0.1058], ["Te", "6c", 0, 0, 0.1841], ["Te", "6c", 0, 0, 0.3958]], "relaxed_in": "r²SCAN+rVV10", "starting_structure": "a measured one from the Crystallography Open Database"}, "ground_state": {"method": "r²SCAN+rVV10", "program": "our DFT code", "energy_above_hull_meV_per_atom": 1, "magnetic_order": "none"}, "notes_on_the_results": {"notes": ["Part of Sb 5p lies far down, among the s bands, which pull its lower mark down to −8.9 eV, so that isn't given as a value.", "Within 1.5 eV of the Fermi level the density of states, per eV and atom and averaged over about 0.1 eV, is highest (0.91) at +0.95 eV. Within 1.5 eV of the Fermi level it is lowest (0.035) at −0.05 eV.", "The remaining notes are on the crystal's structure and ground state.", "The ground state's bands, in r²SCAN+rVV10, touch or overlap only slightly, and that functional can close a real gap."]}, "run_times": {"this_property": ["Our DFT code, r²SCAN+rVV10 single point with density of states (14 atoms, 8×8×8 k-mesh, 18×18×18 k-mesh for the density of states): 6.9 min on 16 vCPUs (Intel Xeon)."]}}